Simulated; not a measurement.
{"material": "Ga0.75Sc0.25N with La on 2.08% of the cation sites, stress-free", "series": ["Wurtzites with 1 La on cation sites, in a cell of 48 formula units, stress-free: the host changes", "Ga0.75Sc0.25N with 1 X on cation sites, in a cell of 48 formula units, stress-free: the element X changes", "Ga0.75Sc0.25N with n La on cation sites, in a cell of 48 formula units, stress-free: the number n changes"], "method": "Plane-wave PAW DFT in our DFT code, with static nuclei, in a neutral periodic cell of 48 formula units, Ga35Sc12LaN48. Structures were searched with the learned potential PET-MAD, which also proposed the steps, and relaxed on r²SCAN+rVV10's forces at the k-point (¼, ¼, ¼). Values in r²SCAN, PBEsol and LDA are each relaxed again in that functional, on its own lattice, and HSE06's are single points on the r²SCAN+rVV10 structures. Energies, gaps and charges are taken on four k-points that include Γ, after a search for lower electronic states, which also tries spin in the main method, and in the others if the gap is narrow. A gap is between the last filled and the first empty level there, a defect's included. The smooth cutoff is centred at 570 eV, or 510 eV in HSE06. The cell's size and c/a are free, and it keeps its hexagonal or cubic shape. The cations are in one fixed quasi-random arrangement. Coordinations are Hoppe's effective ones, with their weighted bond lengths. The layered structure is the wurtzite's own cell, relaxed with each column's mean buckling held at zero, so it needn't be a minimum. Rock salt and zinc blende have a quasi-random arrangement of their own. Two cells' levels are lined up by the mean electrostatic potential at their N atoms. There is no vibrational, surface or interface energy.", "known_errors": ["The checks against measurements give mean differences, for r²SCAN+rVV10 unless another method is named. Our marks were set beforehand. A value's is in brackets, and changes between compositions or stresses have to be within 50% of their size, with 80% going the right way.", "The lattice constant a, against AlScN and GaScN films: 0.8% off on 13 values (mark 1%); the changes are 31% off; 9 of 9 go the right way. This met our marks.", "The ratio c/a, against AlScN, AlBN, GaScN and ZnMgO films: 0.9% off on 20 values (mark 1.5%); the changes are 33% off; 12 of 12 go the right way. This met our marks.", "The HSE06 gap, against AlScN, AlBN, AlYN and ZnMgO films: 12% off on 13 values (mark 10%); the changes are 39% off; 7 of 8 go the right way. This missed our marks.", "The dopant's share past which rock salt is lower than wurtzite, against where it first appears in films: 33% off on 4 values (mark 25%). This missed our marks. It's 49% against 35 to 40% in AlScN, 37% against 58% in ZnMgO, and 19% against 30% in AlCrN.", "Other dopants weren't checked, nor the effects of vacancies or strain.", "VASP's r²SCAN+rVV10 differs by 1% on 7 energies (of 339 meV per formula unit on average).", "In undoped crystals, on 33 energies (of 350 meV per formula unit on average), the differences from the RPA are 3% for r²SCAN+rVV10, 5% for r²SCAN, 9% for PBEsol, 6% for LDA and 4% for HSE06.", "A doped cell's stress-free phases are searched twice, the second time harder. So a lower form may remain.", "Another quasi-random arrangement of the dopants changed 36 energies between phases by 5% on average, and 27 meV per formula unit at most."], "energy_over_the_wurtzite_phase_meV_per_formula_unit": {"layered hexagonal (held flat)": {"r²SCAN+rVV10": 270.7, "r²SCAN": 280.8, "PBEsol": 247.8, "LDA": 252.5, "HSE06": 277.9, "methods_agree_on_the_sign": "yes"}, "rock salt": {"r²SCAN+rVV10": 485.1, "r²SCAN": 539.5, "PBEsol": 453.8, "LDA": 452.6, "HSE06": 548.1, "methods_agree_on_the_sign": "yes"}, "zinc blende": {"r²SCAN+rVV10": 60.1, "r²SCAN": 59.5, "PBEsol": 54.3, "LDA": 55.2, "HSE06": 64.1, "methods_agree_on_the_sign": "yes"}}, "lowest_of_these": {"r²SCAN+rVV10": "wurtzite", "r²SCAN": "wurtzite", "PBEsol": "wurtzite", "LDA": "wurtzite", "HSE06": "wurtzite"}, "changes": {"from": "GaN with Sc on 25% of the cation sites, stress-free", "the layered hexagonal (held flat) phase's energy over the wurtzite phase's, in meV per formula unit": {"r²SCAN+rVV10": 2.5, "r²SCAN": 2.0, "PBEsol": -0.5, "LDA": 0.4, "HSE06": 1.8, "methods_agree_on_the_sign": "too close to tell"}, "the rock salt phase's energy over the wurtzite phase's, in meV per formula unit": {"r²SCAN+rVV10": 12.7, "r²SCAN": 10.7, "PBEsol": 7.0, "LDA": 9.0, "HSE06": 11.3, "methods_agree_on_the_sign": "yes"}, "the zinc blende phase's energy over the wurtzite phase's, in meV per formula unit": {"r²SCAN+rVV10": 8.2, "r²SCAN": 7.9, "PBEsol": 7.5, "LDA": 8.1, "HSE06": 7.5, "methods_agree_on_the_sign": "yes"}, "the wurtzite phase's gap, in eV": {"r²SCAN+rVV10": -0.11, "r²SCAN": -0.11, "PBEsol": -0.11, "LDA": -0.15, "HSE06": -0.1, "methods_agree_on_the_sign": "yes"}, "the wurtzite phase's last filled and first empty levels, in eV": {"HSE06": [-0.01, -0.11]}}, "phases": {"wurtzite": {"search": "PET-MAD relaxed 51 starts, of which 51 kept this phase, and r²SCAN+rVV10 refined 2.", "r²SCAN+rVV10": {"a_A": 3.282, "c_A": 5.214, "c_over_a": 1.588, "mean_u": 0.3839, "least_and_most_buckling_of_a_column_A": [0.44, 0.68], "volume_per_cation_site_A3": 24.32, "by_element": {"Ga": {"coordination": 4.0, "bond_A": 1.958, "bader_charge_e": 1.64}, "Sc": {"coordination": 4.0, "bond_A": 2.078, "bader_charge_e": 1.89}, "La": {"coordination": 4.0, "bond_A": 2.318, "bader_charge_e": 1.82}, "N": {"coordination": 3.9, "bond_A": 1.983, "bader_charge_e": -1.71}}}, "r²SCAN": {"a_A": 3.289, "c_A": 5.228}, "PBEsol": {"a_A": 3.284, "c_A": 5.216}, "LDA": {"a_A": 3.254, "c_A": 5.167}, "gap_eV": {"r²SCAN+rVV10": 2.72, "r²SCAN": 2.72, "PBEsol": 2.27, "LDA": 2.44, "HSE06": 3.56}}, "layered hexagonal (held flat)": {"r²SCAN+rVV10": {"a_A": 3.436, "c_A": 4.591, "c_over_a": 1.336, "mean_u": 0.5, "least_and_most_buckling_of_a_column_A": [0.0, 0.0], "volume_per_cation_site_A3": 23.47, "by_element": {"Ga": {"coordination": 3.9, "bond_A": 1.989, "bader_charge_e": 1.67}, "Sc": {"coordination": 4.6, "bond_A": 2.119, "bader_charge_e": 1.9}, "La": {"coordination": 4.7, "bond_A": 2.329, "bader_charge_e": 1.79}, "N": {"coordination": 4.0, "bond_A": 2.021, "bader_charge_e": -1.73}}}, "r²SCAN": {"a_A": 3.438, "c_A": 4.619}, "PBEsol": {"a_A": 3.439, "c_A": 4.585}, "LDA": {"a_A": 3.41, "c_A": 4.537}, "gap_eV": {"r²SCAN+rVV10": 1.88, "r²SCAN": 1.86, "PBEsol": 1.45, "LDA": 1.65, "HSE06": 2.63}, "last_filled_and_first_empty_levels'_shifts_from_the_wurtzite_phase_eV": {"HSE06": [0.81, -0.12]}}, "rock salt": {"search": "PET-MAD relaxed 51 starts, of which 51 kept this phase, and r²SCAN+rVV10 refined 2.", "r²SCAN+rVV10": {"a_A": 4.322, "volume_per_cation_site_A3": 20.19, "by_element": {"Ga": {"coordination": 5.8, "bond_A": 2.127, "bader_charge_e": 1.7}, "Sc": {"coordination": 5.9, "bond_A": 2.198, "bader_charge_e": 1.92}, "La": {"coordination": 5.9, "bond_A": 2.356, "bader_charge_e": 1.8}, "N": {"coordination": 5.8, "bond_A": 2.145, "bader_charge_e": -1.76}}}, "r²SCAN": {"a_A": 4.333}, "PBEsol": {"a_A": 4.324}, "LDA": {"a_A": 4.285}, "gap_eV": {"r²SCAN+rVV10": 1.58, "r²SCAN": 1.61, "PBEsol": 1.09, "LDA": 1.14, "HSE06": 2.43}, "last_filled_and_first_empty_levels'_shifts_from_the_wurtzite_phase_eV": {"HSE06": [0.73, -0.4]}}, "zinc blende": {"search": "PET-MAD relaxed 51 starts, of which 51 kept this phase, and r²SCAN+rVV10 refined 2.", "r²SCAN+rVV10": {"a_A": 4.605, "volume_per_cation_site_A3": 24.42, "by_element": {"Ga": {"coordination": 4.0, "bond_A": 1.962, "bader_charge_e": 1.62}, "Sc": {"coordination": 4.0, "bond_A": 2.07, "bader_charge_e": 1.88}, "La": {"coordination": 4.0, "bond_A": 2.308, "bader_charge_e": 1.8}, "N": {"coordination": 3.9, "bond_A": 1.986, "bader_charge_e": -1.69}}}, "r²SCAN": {"a_A": 4.615}, "PBEsol": {"a_A": 4.607}, "LDA": {"a_A": 4.565}, "gap_eV": {"r²SCAN+rVV10": 2.37, "r²SCAN": 2.38, "PBEsol": 1.93, "LDA": 2.11, "HSE06": 3.25}, "last_filled_and_first_empty_levels'_shifts_from_the_wurtzite_phase_eV": {"HSE06": [0.1, -0.22]}}}, "r²SCAN+rVV10_structure_of_the_wurtzite_phase": {"cell_A": [[9.847, 0.0, 0.0], [0.0, 11.37, 0.0], [0.0, 0.0, 10.428]], "fractional_positions": {"Ga": "0.9988 0.0046 0.0004; 0.1643 0.2494 0.0010; 0.9995 0.1633 0.2505; 0.1634 0.4043 0.2481; 0.9947 0.0007 0.5004; 0.1566 0.2522 0.5014; 0.9956 0.1686 0.7513; 0.1628 0.4139 0.7529; 0.9981 0.4906 0.9944; 0.1635 0.9233 0.2530; 0.9958 0.4955 0.5132; 0.1610 0.7533 0.5174; 0.9921 0.6635 0.7523; 0.1613 0.9242 0.7485; 0.3339 0.1734 0.2604; 0.5016 0.4138 0.2542; 0.5075 0.2504 0.5015; 0.3331 0.4967 0.0048; 0.5020 0.7486 0.9957; 0.5060 0.9213 0.2548; 0.5090 0.7515 0.5032; 0.5026 0.9147 0.7467; 0.8343 0.2472 0.9997; 0.6657 0.1639 0.2563; 0.6721 0.9989 0.5036; 0.8341 0.2491 0.5035; 0.6732 0.1646 0.7485; 0.8339 0.4146 0.7534; 0.6658 0.5018 0.9982; 0.8322 0.7519 0.9949; 0.8307 0.9249 0.2521; 0.6753 0.5018 0.5040; 0.8325 0.7516 0.5114; 0.6733 0.6695 0.7528; 0.8384 0.9182 0.7500", "Sc": "0.1650 0.7548 0.9768; 0.3308 0.0008 0.0093; 0.5026 0.2535 0.0012; 0.3329 0.9967 0.4831; 0.3298 0.1640 0.7398; 0.5044 0.4180 0.7429; 0.3368 0.6754 0.2434; 0.3283 0.4971 0.4870; 0.3371 0.6651 0.7419; 0.6714 0.9955 0.9956; 0.8291 0.4046 0.2469; 0.6631 0.6720 0.2451", "La": "0.0038 0.6670 0.2523", "N": "0.9993 0.0016 0.1902; 0.1669 0.2418 0.1908; 0.9969 0.1645 0.4391; 0.1493 0.4122 0.4357; 0.9976 0.0053 0.6876; 0.1522 0.2536 0.6878; 0.9988 0.1693 0.9401; 0.1684 0.4141 0.9408; 0.0040 0.4740 0.1772; 0.1839 0.7738 0.1718; 0.9990 0.6637 0.4766; 0.1495 0.9100 0.4405; 0.9987 0.4972 0.7004; 0.1559 0.7557 0.7087; 0.9880 0.6563 0.9443; 0.1588 0.9317 0.9332; 0.3351 0.0067 0.2179; 0.5012 0.2489 0.2030; 0.3314 0.1807 0.4503; 0.5143 0.4150 0.4445; 0.3335 0.9877 0.6844; 0.5114 0.2435 0.6890; 0.3279 0.1709 0.9402; 0.4998 0.4254 0.9417; 0.3302 0.4905 0.1990; 0.5008 0.7653 0.1824; 0.3311 0.6799 0.4512; 0.5158 0.9122 0.4411; 0.3226 0.4920 0.6840; 0.5146 0.7522 0.6890; 0.3423 0.6587 0.9437; 0.4968 0.9094 0.9336; 0.6650 0.0046 0.1963; 0.8314 0.2328 0.1870; 0.6701 0.1643 0.4445; 0.8351 0.4150 0.4483; 0.6708 0.9990 0.6929; 0.8336 0.2505 0.6908; 0.6748 0.1679 0.9347; 0.8290 0.4123 0.9419; 0.6584 0.4973 0.1852; 0.8196 0.7704 0.1785; 0.6726 0.6661 0.4461; 0.8339 0.9151 0.4417; 0.6805 0.5075 0.6912; 0.8340 0.7541 0.6974; 0.6683 0.6672 0.9415; 0.8467 0.9133 0.9348"}}, "run_times": ["one phase's search with PET-MAD, and its r²SCAN+rVV10 relaxations in our DFT code, 6 runs (96 atoms): 132 to 221 s each on 8 vCPUs (AMD EPYC).", "one route's r²SCAN+rVV10 relaxations and elastic bands in our DFT code, with starts and steps from PET-MAD (96 atoms): 445 s on 8 vCPUs (AMD EPYC).", "r²SCAN+rVV10 single points in our DFT code, with a search for lower electronic states and Bader charges (96 atoms): 692 s on 16 vCPUs (Intel Xeon).", "the phases, bands and saddle relaxed again in r²SCAN, in our DFT code, with steps from PET-MAD (96 atoms): 754 s on 8 vCPUs (Intel Xeon).", "r²SCAN single points in our DFT code, with a search for lower electronic states (96 atoms): 193 s on 16 vCPUs (AMD EPYC).", "the phases, bands and saddle relaxed again in PBEsol, in our DFT code, with steps from PET-MAD (96 atoms): 809 s on 8 vCPUs (AMD EPYC).", "PBEsol single points in our DFT code, with a search for lower electronic states (96 atoms): 104 s on 16 vCPUs (AMD EPYC).", "the phases, bands and saddle relaxed again in LDA, in our DFT code, with steps from PET-MAD (96 atoms): 585 s on 8 vCPUs (Intel Xeon).", "LDA single points in our DFT code, with a search for lower electronic states (96 atoms): 141 s on 16 vCPUs (Intel Xeon).", "HSE06 single points in our DFT code, with a search for lower electronic states (96 atoms): 3,521 s on 16 vCPUs (Intel Xeon)."]}